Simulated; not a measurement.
{"formula": "BaNi(PO4)2", "space_group": "P-3", "property": "lattice thermal conductivity", "of": {"temperature_K": 300}, "method": {"name": "the phonons' Boltzmann equation with three-phonon, four-phonon and isotope scattering, and wave-like tunnelling between branches, on forces from r²SCAN+U", "program": "The DFT code, phono3py 4.13 and FourPhonon 1.3, with our own scripts for the force constants", "known_error": "In our test of r²SCAN near 300 K on 44 crystals that are bonded in three dimensions, it lay typically 13% above single crystals' measured values and 50% above polycrystals', and one in ten was off by a factor of 2."}, "notes": ["The crystal is taken as perfectly ordered, and any mixing of its elements on one kind of site, as in a solid solution, would usually lower the conductivity, and greatly if their masses differ widely.", "The conductivity is a mean over directions, for the perfect lattice as it is at 0 K, whether or not that survives to this temperature.", "The force constants were fitted to the forces in 118 randomly displaced supercells, with Born charges found by perturbation theory with r²SCAN+U.", "The strongest bonds set the cubic forces' share, which says little of a loosely held atom.", "The carriers' medians are weighted by the heat that each mode carries, and that of the free path needn't be the product of the other two. These medians follow whichever modes still carry the heat, so more scattering can raise them.", "The carriers' speed along a direction is only its part that way, and the figures that name no direction are of the mean.", "Branches are counted from the lowest at each wavevector.", "The phonons' mesh has 847 wavevectors, and a listed mode's share of the heat is that of all its equivalent wavevectors together. The modes nearest Γ also stand for the longer waves that the mesh misses, so their shares, and those of the lowest frequencies, depend on the mesh.", "Tunnelling between branches is in the conductivity, and is left out of the shares of the heat and of the medians.", "An element's sites are numbered in the order in which the structure lists them.", "Wavevectors q are in the reciprocal axes of the conventional cell.", "The remaining notes are on the crystal's structure and ground state.", "In a compound of low-spin Fe, Co or Ni without moments, the gap in r²SCAN+U can be too wide as well as too narrow."], "caution": "The crystal's structure or ground state is in some doubt; see the notes after the results.", "structure": {"cell": {"a": 4.729, "c": 7.613}, "sites": [["Ba", "1a", 0, 0, 0], ["Ni", "1b", 0, 0, 0.5], ["P", "2d", "1/3", "2/3", 0.2959], ["O", "2d", "1/3", "2/3", 0.0956], ["O", "6g", 0.0427, 0.3326, 0.3522]], "relaxed_in": "r²SCAN+U (U = 2.4 eV on Ni)", "starting_structure": "a calculated one from the Alexandria database"}, "values": {"conductivity_W_per_m_K": 4.8, "conductivity_by_axis_W_per_m_K": {"a": 6.0, "b": 6.0, "c": 2.5}, "isotopically_pure_conductivity_W_per_m_K": 4.8, "conductivity_in_100_nm_grains_W_per_m_K": 3.5, "conductivity_by_axis_within_one_100_nm_grain_W_per_m_K": {"a": 4.4, "b": 4.4, "c": 1.7}, "frequency_below_which_heat_is_carried_in_100_nm_grains_cm-1": {"50%": 107, "90%": 390}, "percent_of_heat_by_the_lowest_three_branches_in_100_nm_grains": 47, "lattice_thermal_diffusivity_mm2_per_s": 2.2, "isochoric_heat_capacity_MJ_per_m3_K": 2.23, "heat_carriers": {"median_free_path_nm": 16, "median_speed_km_per_s": 3.0, "median_lifetime_ps": 6.3, "percent_of_heat_capacity_that_carries_half_the_heat": 1.3}, "heat_carriers_along_the_best_direction": {"median_speed_km_per_s": 2.4, "median_lifetime_ps": 4.4, "percent_of_heat_capacity_that_carries_half_the_heat": 1.1}, "heat_carriers_along_the_worst_direction": {"median_speed_km_per_s": 2.3, "median_lifetime_ps": 10, "percent_of_heat_capacity_that_carries_half_the_heat": 0.24}, "frequency_below_which_heat_is_carried_cm-1": {"50%": 68, "90%": 326}, "percent_of_heat_by_frequency_cm-1": {"0 to 50": 35, "50 to 100": 26, "100 to 150": 14, "150 to 200": 5, "200 to 250": 3, "250 to 300": 4, "300 to 350": 4, "350 to 400": 2, "400 to 450": 3, "over 450": 4}, "percent_of_heat_by_branch": {"1": 17, "2": 22, "3": 22, "4": 3, "5": 7, "6": 7, "7 to 36": 22}, "modes_that_carry_the_most_heat": [{"branch": 3, "at": "q = (1/11, 0, 0)", "equivalent_wavevectors": 6, "frequency_cm-1": 43, "speed_km_per_s": 5.4, "lifetime_ps": 30, "percent_of_heat": 7.2}, {"branch": 2, "at": "q = (1/11, 0, 0)", "equivalent_wavevectors": 6, "frequency_cm-1": 28, "speed_km_per_s": 3.5, "lifetime_ps": 69, "percent_of_heat": 7.2}, {"branch": 1, "at": "q = (1/11, 0, 0)", "equivalent_wavevectors": 6, "frequency_cm-1": 27, "speed_km_per_s": 3.6, "lifetime_ps": 33, "percent_of_heat": 3.4}, {"branch": 2, "at": "q = (0, 1/11, 1/7)", "equivalent_wavevectors": 6, "frequency_cm-1": 36, "speed_km_per_s": 3.5, "lifetime_ps": 31, "percent_of_heat": 2.6}, {"branch": 3, "at": "q = (0, 1/11, 1/7)", "equivalent_wavevectors": 6, "frequency_cm-1": 55, "speed_km_per_s": 5.3, "lifetime_ps": 13, "percent_of_heat": 2.5}, {"branch": 3, "at": "q = (1/11, 0, 1/7)", "equivalent_wavevectors": 6, "frequency_cm-1": 56, "speed_km_per_s": 5.3, "lifetime_ps": 12, "percent_of_heat": 2.4}, {"branch": 2, "at": "q = (1/11, 0, 1/7)", "equivalent_wavevectors": 6, "frequency_cm-1": 35, "speed_km_per_s": 3.5, "lifetime_ps": 26, "percent_of_heat": 2.1}, {"branch": 3, "at": "q = (0, 0, 1/7)", "equivalent_wavevectors": 2, "frequency_cm-1": 29, "speed_km_per_s": 4.5, "lifetime_ps": 36, "percent_of_heat": 1.8}], "heat_capacity_weighted_anharmonic_linewidth_percent_of_frequency": 2.0, "cubic_forces_at_classical_thermal_displacements_percent_of_harmonic": 14, "four_phonon_percent_of_heat_carrying_phonons_scattering": 9, "tunnelling_percent_of_conductivity": 6}, "ground_state": {"method": "r²SCAN+U", "program": "dft", "energy_above_hull_meV_per_atom": 119, "magnetic_order": "none", "kind_of_order_is_decided_in_this_method": false}, "notes_on_the_results": {"notes": ["The conductivity would be 11% higher without four-phonon scattering, and unchanged in the relaxation-time approximation.", "Our own correction for the longest sound waves, which phono3py's mesh samples poorly, gives 13% of the conductivity.", "The grains' walls are taken to scatter every phonon. The conductivity in grains includes 0.27 W/(m K) of tunnelling, which was calculated again with the walls' scattering added to the modes' widths. The values by axis within one grain include tunnelling.", "Tunnelling isn't calculated again for the mean values without four-phonon scattering and with one isotope of each element, but is held at 0.27 W/(m K).", "By the fitted force constants, the lowest optical mode at Γ is 97 cm⁻¹, moving the atoms mostly perpendicular to c, with 60% of its kinetic energy on Ba, 21% on O (21% on O2) and 11% on Ni; and the lowest mode of the waves that double the cell, at A, is 71 cm⁻¹, moving the atoms mostly perpendicular to c, with 90% of its kinetic energy on Ba. A mode can be low because its atoms are heavy, so these shares needn't show which atom is held most loosely.", "A separate calculation of its harmonic spectrum, by frozen waves, found no imaginary mode at its own wavevectors.", "The remaining notes are on the crystal's structure and ground state.", "A rougher run with a net moment of 2 μB held in the primitive cell lay 105 meV per atom lower, so a state with moments probably lies lower."]}, "run_times": {"this_property": ["Drawing of randomly displaced supercells: 1 s on 4 vCPUs (Intel Xeon).", "r²SCAN+U single point, 78 runs: from 6 s (60 atoms, 2×2×2 k-mesh) to 31 s (60 atoms, 16 k-points) on 16 vCPUs, summing to 14 min.", "r²SCAN+U single point, 44 runs: from 16 s (36 atoms, 2×2×2 k-mesh) to 50 s (36 atoms, 16 k-points) on 4 vCPUs (Intel Xeon), summing to 22 min.", "r²SCAN+U DFPT permittivity and Born charges with their ground state (12 atoms, 150 k-points, further k-points of its own for the field's response): 25 s on 16 vCPUs (AMD EPYC).", "phono3py and FourPhonon, phonon Boltzmann transport with three-phonon scattering and randomly sampled four-phonon processes, after a fit of force constants to given forces (12 atoms, 847 three-phonon q-points): 6.4 min on 16 vCPUs (AMD EPYC).", "Together these used 7.0 vCPU-hours."]}}